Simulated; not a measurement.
{"formula": "Ag2AuSnSe4", "space_group": "I-42m", "property": "relaxed structure and formation energy", "method": {"name": "r²SCAN+rVV10", "program": "dft"}, "notes": ["A learned potential took the relaxation's first steps, and DFT finished it. No distortion of lower symmetry was looked for, except any that an order of spins or orbitals brings, so the crystal may be unstable against one.", "The values with spin–orbit coupling rest on a further run, with no atom moved. All the others leave it out.", "The hull is built from a list of measured and predicted phases of these elements, in the same method. Most of those were relaxed by a learned potential and then loosely by DFT, which in a few left the potential's cell as it was.", "In our tests the cohesive energies of 22 transition metals missed by 0.4 eV per atom on average, and a compound carries its elements' errors in proportion.", "The states at the Fermi level are averaged over about 0.1 eV.", "The formation energy is relative to fcc Ag, fcc Au, grey Sn and trigonal Se.", "Our list of phases has no other structure of this formula, so none was compared."], "values": {"formation_energy_eV_per_atom": -0.138, "energy_above_hull_meV_per_atom": 104, "cohesive_energy_eV_per_atom": 3.19, "band_gap_eV": 0.0, "states_at_fermi_level_per_eV_per_atom": 0.59, "unenhanced_sommerfeld_coefficient_mJ_per_K2_per_mol_of_atoms": 1.38, "density_g_per_cm3": 6.63, "volume_Å3_per_atom": 26.51, "magnetic_order": "none", "formation_energy_with_spin_orbit_eV_per_atom": -0.135, "band_gap_with_spin_orbit_eV": 0.0, "states_at_fermi_level_with_spin_orbit_per_eV_per_atom": 0.58, "dimensions_of_bonding": 3, "is_polar": false, "nearest_neighbours_Å": {"Au–Se": 2.57, "Sn–Se": 2.57, "Ag–Se": 2.59}, "neighbours": {"Ag": "4 Se at 2.59 Å [AgSe₄ tetrahedron]", "Au": "4 Se at 2.57 Å [AuSe₄ tetrahedron]", "Sn": "4 Se at 2.57 Å [SnSe₄ tetrahedron]", "Se": "1 Au at 2.57 Å, 1 Sn at 2.57 Å and 2 Ag at 2.59 Å"}, "lowest_mixture_of_other_formulas": [{"formula": "SnSe2", "space_group": "P-3m1", "share_of_atoms": 0.375, "formation_energy_eV_per_atom": -0.443, "structure_is_from": "the Materials Project"}, {"formula": "Ag3AuSe2", "space_group": "I4_132", "share_of_atoms": 0.375, "formation_energy_eV_per_atom": -0.129, "structure_is_from": "the Materials Project"}, {"formula": "AgAuSe2", "space_group": "C2/m", "share_of_atoms": 0.25, "formation_energy_eV_per_atom": -0.112, "structure_is_from": "Alexandria"}], "energy_above_that_mixture_meV_per_atom": 104}, "structure": {"cell": {"a": 5.939, "c": 12.025}, "sites": [["Ag", "4d", 0, 0.5, 0.25], ["Au", "2a", 0, 0, 0], ["Sn", "2b", 0, 0, 0.5], ["Se", "8i", 0.2498, 0.2498, 0.1232]], "relaxed_in": "r²SCAN+rVV10", "before_relaxation": {"source": "a calculated one from the Alexandria database", "space_group": "I-42m", "cell": {"a": 6.03, "c": 12.253}, "sites": [["Ag", "4d", 0, 0.5, 0.25], ["Au", "2a", 0, 0, 0], ["Sn", "2b", 0, 0, 0.5], ["Se", "8i", 0.2492, 0.2492, 0.1233]]}}, "notes_on_the_results": {"notes": ["Through its 4 Se, Ag shares corners with 4 Ag (Ag–Se–Ag 108°), 4 Au and 4 Sn. Through its 4 Se, Au shares corners with 8 Ag and 4 Sn. Through its 4 Se, Sn shares corners with 8 Ag and 4 Au.", "No lower state came from starting with parallel spins."], "on_the_method": {"known_error": "On compounds with a large volume per atom in our tests, it missed measured formation enthalpies by 0.06 eV per atom and volumes by 1.7% on average. Its competing phases and elements may have used any of our builds. Put on one zero, their energies agreed within 0.13 meV per atom in nine of ten, but about one magnetic run in fifty ended in another state."}}, "run_times": {"relaxation_and_ground_state": ["The learned potential PET-MAD, first guess at the structure, which DFT may not use (8 atoms): 10 s on 4 vCPUs (Intel Xeon).", "r²SCAN+rVV10 single point, 5 runs (8 atoms): from 8 s (147 k-points, light settings) to 26 s (392 k-points) on 4 vCPUs (AMD EPYC), summing to 88 s.", "r²SCAN+rVV10 relaxation (8 atoms, 200 k-points, 5 steps): 13 s on 16 vCPUs (AMD EPYC).", "r²SCAN+rVV10 single point with band energies (8 atoms, 200 k-points, bands at 112 k-points): 12 s on 16 vCPUs (AMD EPYC).", "r²SCAN+rVV10 single point with density of states (8 atoms, 5×5×5 k-mesh, 10×10×10 k-mesh for the density of states): 11 s on 16 vCPUs (AMD EPYC).", "r²SCAN+rVV10+SOC single point with density of states (8 atoms, 5×5×5 k-mesh, 10×10×10 k-mesh for the density of states): 30 s on 16 vCPUs (AMD EPYC).", "Together these used 24 vCPU-minutes."]}}